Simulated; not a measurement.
{"formula": "Sr3Os2O9", "space_group": "R-3m", "property": "relaxed structure and formation energy", "method": {"name": "r²SCAN", "program": "dft", "known_error": "On oxides and halides in our tests, it missed measured formation enthalpies by 0.07 eV per atom and volumes by 1% on average. Its competing phases and elements may have used any of our builds. Put on one zero, their energies agreed within 0.13 meV per atom in nine of ten, but about one magnetic run in fifty ended in another state."}, "notes": ["A learned potential took the relaxation's first steps, and DFT finished it. No distortion of lower symmetry was looked for, except any that an order of spins or orbitals brings, so the crystal may be unstable against one.", "The values with spin–orbit coupling rest on a further run, with no atom moved and the spins started along c. All the others leave it out.", "The hull is built from a list of measured and predicted phases of these elements, in the same method. Most of those were relaxed by a learned potential and then loosely by DFT, which in a few left the potential's cell as it was.", "In our tests the cohesive energies of 22 transition metals missed by 0.4 eV per atom on average, and a compound carries its elements' errors in proportion.", "The states at the Fermi level are averaged over about 0.1 eV.", "A label such as Sr1 counts that element's sites, in the structure's order.", "The formation energy is relative to fcc Sr (ferromagnetic in r²SCAN, unlike the real metal; the moments lower that metal by about 8 meV per Sr atom), hcp Os and O₂ molecules.", "Our list of phases has no other structure of this formula, so none was compared.", "Without a U, r²SCAN can turn an insulating oxide or halide with moments into a metal.", "The magnetic orders were compared without spin–orbit coupling, which is strong on Os, and can change which is lowest.", "r²SCAN can give a metal moments that are too large, or that the real one lacks, and can choose the wrong order."], "values": {"formation_energy_eV_per_atom": -2.127, "energy_above_hull_meV_per_atom": 0, "cohesive_energy_eV_per_atom": 5.5, "band_gap_eV": 0.0, "states_at_fermi_level_per_eV_per_atom": 0.42, "unenhanced_sommerfeld_coefficient_mJ_per_K2_per_mol_of_atoms": 0.99, "density_g_per_cm3": 7.43, "volume_Å3_per_atom": 12.57, "magnetic_order": "antiferromagnetic", "kind_of_order_is_decided_in_this_method": true, "net_moment_μB_per_formula_unit": 0.0, "formation_energy_with_spin_orbit_eV_per_atom": -2.131, "band_gap_with_spin_orbit_eV": 0.0, "states_at_fermi_level_with_spin_orbit_per_eV_per_atom": 0.44, "dimensions_of_bonding": 3, "is_polar": false, "nearest_neighbours_Å": {"Os–O": 1.84, "Sr–O": 2.61}, "neighbours": {"Sr1": "12 O (6 at 2.69 and 6 at 2.76 Å) [SrO₁₂ cuboctahedron]", "Sr2": "12 O (3 at 2.61, 6 at 2.78 and 3 at 2.94 Å) [SrO₁₂ anticuboctahedron]", "Os": "6 O (3 at 1.84 and 3 at 1.99 Å) [OsO₆ octahedron, angles 88 to 96°]", "O1": "2 Os at 1.99 Å (180° apart) and 4 Sr (2 at 2.76 and 2 at 2.94 Å)", "O2": "1 Os at 1.84 Å and 4 Sr (1 at 2.61, 1 at 2.69 and 2 at 2.78 Å)"}, "shortest_distances_of_other_pairs_Å": {"Sr–Os": 3.4, "Sr–Sr": 3.62, "Os–Os": 3.99}, "lowest_mixture_of_other_formulas": [{"formula": "Sr7Os4O19", "space_group": "C2/m", "share_of_atoms": 0.866, "formation_energy_eV_per_atom": -2.215, "structure_is_from": "OQMD"}, {"formula": "Sr4Os6O19", "space_group": "I23", "share_of_atoms": 0.088, "formation_energy_eV_per_atom": -1.815, "structure_is_from": "Alexandria"}, {"formula": "OsO4", "space_group": "C2/c", "share_of_atoms": 0.046, "formation_energy_eV_per_atom": -1.023, "structure_is_from": "the Materials Project"}], "energy_above_that_mixture_meV_per_atom": -1}, "structure": {"cell": {"a": 5.517, "c": 20.031}, "sites": [["Sr", "3a", 0, 0, 0], ["Sr", "6c", 0, 0, 0.2097], ["Os", "6c", 0, 0, 0.3931], ["O", "9e", 0.5, 0, 0], ["O", "18h", 0.1645, 0.8355, 0.5593]], "relaxed_in": "r²SCAN", "before_relaxation": {"source": "a calculated one, made by putting other elements into a structure from the Materials Project or the Crystallography Open Database and relaxing it with the learned potential PET-OMat", "space_group": "R-3m", "cell": {"a": 5.59, "c": 20.312}, "sites": [["Sr", "3a", 0, 0, 0], ["Sr", "6c", 0, 0, 0.2076], ["Os", "6c", 0, 0, 0.3917], ["O", "9e", 0.5, 0, 0], ["O", "18h", 0.164, 0.836, 0.5599]]}}, "notes_on_the_results": {"notes": ["Through its 12 O, Sr1 shares faces with 8 Sr and 6 Os, and corners with 6 Sr. Through its 12 O, Sr2 shares faces with 7 Sr and 4 Os, and corners with 9 Sr and 3 Os. Through its 6 O, Os shares faces with 7 Sr, and corners with 3 Sr and 3 Os (Os–O–Os 180°).", "The relaxed crystal is itself among the listed phases, one from our own calculations."]}, "run_times": {"relaxation_and_ground_state": ["r²SCAN single point, 6 runs: from 10 s (14 atoms, 128 k-points, light settings) to 28 s (28 atoms, 49 k-points, spin-polarised, light settings) on 4 vCPUs (Intel Xeon), summing to 1.8 min.", "r²SCAN single point, 12 runs: from 6 s (28 atoms, 64 k-points, spin-polarised, light settings) to 88 s (28 atoms, 392 k-points, spin-polarised) on 16 vCPUs (Intel Xeon), summing to 4.5 min.", "r²SCAN relaxation (14 atoms, 245 k-points, 5 steps): 9 s on 4 vCPUs (AMD EPYC).", "r²SCAN relaxation, 4 runs: from 13 s (14 atoms, 245 k-points, 6 steps) to 80 s (28 atoms, 120 k-points, spin-polarised, 10 steps) on 16 vCPUs, summing to 2.2 min.", "r²SCAN single point with band energies (28 atoms, 392 k-points, bands at 94 k-points, spin-polarised): 1.9 min on 16 vCPUs (Intel Xeon).", "r²SCAN single point with density of states (28 atoms, 64 k-points, 512-point k-mesh for the density of states, spin-polarised): 27 s on 16 vCPUs (Intel Xeon).", "r²SCAN+SOC single point with density of states (28 atoms, 64 k-points, 512-point k-mesh for the density of states): 40 s on 16 vCPUs (AMD EPYC).", "Together these used 2.7 vCPU-hours."]}}